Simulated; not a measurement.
{"formula": "CdCr2O4", "space_group": "Fd-3m", "property": "band gap", "method": {"name": "HSE06, without phonons or spin–orbit coupling", "program": "dft", "known_error": "In our tests on 44 magnetic insulators of 3d metals, HSE06 missed the measured gap, mostly an edge of absorption, by 0.7 eV on average, and was usually too wide."}, "notes": ["The least direct gap is taken within one spin.", "HSE06's band edges were sought on its k-mesh, at points where the ground state's bands lie at or near their edges, and where its own levels pointed to a narrower gap. So a place that symmetry doesn't fix is usually taken from those bands, and is only rough.", "Excitations within a partly filled d shell can absorb light far below this gap.", "Coordinates of k are in the reciprocal axes of the conventional cell.", "The remaining notes are on the crystal's structure and ground state.", "r²SCAN+U can choose the wrong magnetic order, or give one to a crystal that really has none."], "values": {"band_gap_eV": 3.81, "gap_type": "between opposite spins", "valence_top_at": "near k = (1, 0.21, 0.21)", "conduction_bottom_at": "Γ", "least_direct_gap_eV": 4.04, "least_direct_gap_at": "X", "sizes_of_the_largest_moments_within_atomic_spheres_μB": {"Cr": 2.51}}, "structure": {"origin_choice": 2, "cell": {"a": 8.625}, "sites": [["Cd", "8a", 0.125, 0.125, 0.125], ["Cr", "16d", 0.5, 0.5, 0.5], ["O", "32e", 0.2685, 0.2685, 0.2685]], "relaxed_in": "r²SCAN+U (U = 1 eV on Cr)", "starting_structure": "a measured one from the Crystallography Open Database"}, "ground_state": {"method": "r²SCAN+U", "program": "dft", "energy_above_hull_meV_per_atom": 0, "band_gap_eV": 2.52, "magnetic_order": "ferromagnetic"}, "notes_on_the_results": {"notes": ["The valence top is in the majority spin, and the conduction bottom in the other."]}, "run_times": {"this_property": ["HSE06 single point with band energies (14 atoms, 4×4×4 k-mesh, bands at 2 k-points, spin-polarised): 40 s on 16 vCPUs (AMD EPYC)."]}}